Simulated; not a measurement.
{"formula": "TlYI4", "space_group": "C2/m", "property": "spin–orbit splittings at the band edges", "method": {"name": "r²SCAN with spin–orbit coupling", "program": "dft", "known_error": "In our tests on 11 semiconductors with no atom heavier than tellurium, r²SCAN's split-off energies were typically 5% under the measured ones (in Carrier and Wei, arXiv:cond-mat/0403409), while its gaps are usually too narrow, and its spin splittings have had only one test against measurement (Sakano et al., arXiv:1205.3005)."}, "notes": ["The bands, and so the gap, were made self-consistent with spin–orbit coupling, with no atom moved.", "The crystal has an inversion, which with time reversal keeps every level twofold, so no band's spins are split.", "Coordinates of k are in the reciprocal axes of the conventional cell.", "The remaining notes are on the crystal's structure and ground state.", "The gap of a halide in r²SCAN+rVV10 is typically 25 to 35% too narrow, by our tests.", "With spin–orbit coupling a gap in r²SCAN+rVV10 is usually too narrow, so it needn't be nearer the real one than the gap without."], "structure": {"cell": {"a": 13.949, "b": 4.427, "c": 8.564, "beta": 103.54}, "sites": [["Tl", "2a", 0, 0, 0], ["Y", "2d", 0, 0.5, 0.5], ["I", "4i", 0.1259, 0, 0.4002], ["I", "4i", 0.3652, 0, 0.1732]], "relaxed_in": "r²SCAN+rVV10", "starting_structure": "a calculated one from the Alexandria database"}, "values": {"r²SCAN_gap_without_the_coupling_eV": 2.02, "r²SCAN_gap_with_the_coupling_eV": 1.87, "valence_top_at": "zone-boundary point k = (0, 0, 0.5)", "conduction_bottom_at": "near k = (1, 0, −0.46)", "valence_spin_splitting_meV": 0, "valence_spin_splitting_coefficient_α_eV_Å": 0, "conduction_spin_splitting_meV": 0, "conduction_spin_splitting_coefficient_α_eV_Å": 0}, "ground_state": {"method": "r²SCAN+rVV10", "program": "dft", "energy_above_hull_meV_per_atom": 43, "magnetic_order": "none"}, "notes_on_the_results": {"notes": ["Without the coupling, neither edge is a threefold level that lies clear of the other bands, so no split-off energy is given."]}, "run_times": {"this_property": ["r²SCAN single point, 2 runs (6 atoms): 9 s (36 k-points) and 21 s (200 k-points) on 4 vCPUs (Intel Xeon).", "r²SCAN single point with band energies, 3 runs (6 atoms, 36 k-points): from 19 s (bands at 50 k-points) to 23 s (bands at 10 k-points) on 4 vCPUs (Intel Xeon), summing to 65 s.", "r²SCAN+SOC single point with band energies (6 atoms, 36 k-points, with a search for the band edges over many further k-points): 12 s on 16 vCPUs (Intel Xeon).", "Together these used 9.5 vCPU-minutes."]}}